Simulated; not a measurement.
{"formula": "C4H6CoO6", "space_group": "P2_1/c", "property": "electronic permittivity and Born charges", "method": {"name": "HSE06 perturbation theory, with the ions held, on the structure from r²SCAN+U+rVV10 (U = 2.3 eV on Co), in its magnetic order", "program": "dft", "known_error": "In our tests of HSE06 on 15 magnetic insulators, beside four in which it gave no value or didn't finish, the electronic permittivity was typically 6% from the measured one, and no crystal's mean error was much over 10%, except in two compounds of Eu, whose values were 20 and 51% too high, but no tested crystal was molecular or hydrogen-bonded or was made of layers or chains."}, "notes": ["The indices and the reflectance, at normal incidence, hold well below the gap and above the vibrations, and the polarisability is by Clausius and Mossotti's relation. A single permittivity is a mean over directions, and the single index and the reflectance follow from the mean electronic permittivity. The principal indices are listed lowest first, and the birefringence is their spread.", "Tensors have x along a and y in the plane of a and b, and a Born tensor is that of the atom at its site's listed position, with a row for each direction of the field. An element's sites are numbered in the structure's order.", "The structure's stability wasn't tested in HSE06.", "The remaining notes are on the crystal's structure and ground state.", "In our tests on oxides, the gap in r²SCAN with a U missed measured ones by 0.5 eV on average, and was about as often too wide as too narrow.", "r²SCAN+U+rVV10 can choose the wrong magnetic order, or give one to a crystal that really has none."], "caution": "The crystal's structure or ground state is in some doubt; see the notes after the results.", "values": {"electronic_permittivity": 2.59, "refractive_index": 1.61, "principal_refractive_indices": [1.58, 1.589, 1.657], "birefringence": 0.077, "reflectance_below_the_gap": 0.055, "electronic_polarisability_Å3_per_formula_unit": 12.2, "electronic_permittivity_tensor": [[2.5, 0, 0.02], [0, 2.53, 0], [0.02, 0, 2.74]], "born_charges_e": [{"site": "Co", "mean": 2.23, "tensor": [[1.72, 0.22, -0.51], [-0.23, 2.58, -0.09], [-0.45, -0.25, 2.4]]}, {"site": "H1", "mean": 0.03, "tensor": [[0.11, -0.02, -0.04], [-0.03, -0.05, 0.04], [-0.01, -0.04, 0.02]]}, {"site": "H2", "mean": 0.13, "tensor": [[0.27, 0.03, -0.03], [0.04, 0.11, -0.05], [0.04, -0.05, 0.02]]}, {"site": "H3", "mean": 0.72, "tensor": [[1.09, -0.28, 0.44], [-0.14, 0.39, -0.02], [0.69, -0.17, 0.68]]}, {"site": "C1", "mean": 1.71, "tensor": [[1.34, 0.69, 0.04], [0.83, 1.48, -0.98], [-0.14, -1.21, 2.32]]}, {"site": "C2", "mean": 0.36, "tensor": [[-0.2, 0.2, -0.05], [0.13, 0.52, 0.4], [-0.14, 0.42, 0.75]]}, {"site": "O1", "mean": -1.54, "tensor": [[-1.12, -0.33, 0.05], [-0.22, -1.17, 0.86], [-0.27, 0.61, -2.32]]}, {"site": "O2", "mean": -1.41, "tensor": [[-1.3, 0.41, 0.14], [0.6, -1.53, -0.54], [0.48, -0.84, -1.41]]}, {"site": "O3", "mean": -1.12, "tensor": [[-1.05, 0, -0.3], [-0.07, -1.04, 0.29], [-0.43, 0.41, -1.28]]}]}, "structure": {"cell": {"a": 5.045, "b": 6.822, "c": 9.13, "beta": 109.6}, "sites": [["Co", "2a", 0, 0, 0], ["H", "4e", 0.2199, -0.0061, 0.4122], ["H", "4e", 0.3447, 0.1882, 0.3231], ["H", "4e", 0.473, 0.2032, 0.0675], ["C", "4e", 0.0966, 0.6957, 0.2144], ["C", "4e", 0.203, 0.1512, 0.3871], ["O", "4e", 0.1959, 0.6125, 0.3453], ["O", "4e", 0.2386, 0.6855, 0.6655], ["O", "4e", 0.2709, 0.2401, 0.0282]], "relaxed_in": "r²SCAN+U+rVV10 (U = 2.3 eV on Co)", "starting_structure": "a measured one from the Crystallography Open Database"}, "ground_state": {"method": "r²SCAN+U+rVV10", "program": "dft", "energy_above_hull_meV_per_atom": 152, "magnetic_order": "antiferromagnetic"}, "notes_on_the_results": {"notes": ["Light that passes straight through the layers has indices of 1.589 and 1.643, which differ by 0.054.", "The remaining notes are on the crystal's structure and ground state.", "The crystal's relaxation moved far from the starting structure.", "Its volume ends 13% smaller and its cell's b ends 13% shorter than in the measured structure from which it began. The calculation leaves out thermal and zero-point expansion."]}, "run_times": {"this_property": ["HSE06 single point (34 atoms, 12 k-points, spin-polarised): 69 s on 16 vCPUs (Intel Xeon).", "HSE06 DFPT permittivity and Born charges with their ground state (34 atoms, 12 k-points, further k-points of its own for the field's response, spin-polarised): 3.5 min on 32 vCPUs (Intel Xeon).", "Together these used 2.2 vCPU-hours."]}}